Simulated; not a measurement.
{"formula": "Na3Sr2PaO6", "space_group": "C2/m", "property": "refractive index and optical absorption", "method": {"name": "r²SCAN by independent particles, moved to HSE06's gap, without excitons, local fields, phonons or spin–orbit coupling", "program": "dft", "known_error": "In our tests on 54 crystals with direct gaps over 1.2 eV, it missed the refractive index measured below the gap by 3% on average, while Abbe numbers were about a quarter too high, and absorption near the edge was often only half the measured."}, "notes": ["If p, d or f levels of Pa form a band edge, spin–orbit coupling mixes them, which can brighten a weak or forbidden transition, though not one that parity forbids. r²SCAN misplaces the f levels of Pa, so the transitions from or to them are unreliable.", "The onsets share the error of HSE06's gap. In our three tests on gaps that end in an empty f level, HSE06 without spin–orbit coupling lay 0 to 1.1 eV above the measured optical gap.", "Coordinates of k are in the reciprocal axes of the conventional cell.", "The remaining notes are on the crystal's structure and ground state.", "Few compounds of Pa have been made, so a missing competing phase is likelier than usual.", "Where empty 5f levels set the gap, that in r²SCAN can be far narrower than a hybrid functional's, and we haven't tested it against measurement.", "With spin–orbit coupling a gap in r²SCAN is usually too narrow, so it needn't be nearer the real one than the gap without."], "caution": "Some of these results are doubtful; see the notes after them.", "structure": {"cell": {"a": 6.207, "b": 10.796, "c": 5.908, "beta": 110.53}, "sites": [["Na", "2a", 0, 0, 0], ["Na", "4g", 0, 0.3424, 0], ["Sr", "4h", 0, 0.1673, 0.5], ["Pa", "2d", 0, 0.5, 0.5], ["O", "4i", 0.2748, 0, 0.7146], ["O", "8j", 0.2206, 0.3525, 0.7221]], "relaxed_in": "r²SCAN", "starting_structure": "a calculated one from the Alexandria database"}, "values": {"refractive_index_at_long_wavelengths": 1.76, "electronic_permittivity": 3.1, "refractive_index_at_589_nm": 1.79, "refractive_index_at_589_nm_by_polarisation": {"perpendicular to the ab plane": 1.75, "along a": 1.81, "along b": 1.81}, "birefringence_at_long_wavelengths": 0.057, "birefringence_at_589_nm": 0.06, "abbe_number": 43, "onset_of_direct_absorption_at_1_per_μm_eV": 5.44, "onset_above_band_gap_eV": 0.09, "onset_of_direct_absorption_at_10_per_μm_eV": 6.36, "direct_absorption_at_589_nm_per_μm": 0, "efficiency_of_an_ideal_solar_cell_0.5_μm_thick_by_direct_absorption_percent": 0.0}, "ground_state": {"method": "r²SCAN", "program": "dft", "energy_above_hull_meV_per_atom": 0, "magnetic_order": "none"}, "notes_on_the_results": {"notes": ["Every transition is moved up by 1.50 eV, which makes the least direct gap 5.39 eV, as in HSE06. The band gap in HSE06 is 5.35 eV, and without phonons nothing is absorbed between the two.", "The transition across r²SCAN's least direct gap, at a point near k = (0.23, 1, 0.34), is weak: its Kane energy 2|p|²/m is 0.02 eV, as a mean over polarisations. The first transition at that point whose mean Kane energy is 1 eV or more lies 2.50 eV higher.", "The polarisations' onsets lie close together: their spread, from where one reaches 1 per μm to where all do, is 0.05 eV.", "Up to 12 eV, the mean ε₂, smoothed by 0.1 eV, has peaks of 2.5 at 6.9 eV, 3.1 at 7.5 eV, 4.8 at 8.4 eV and 3.5 at 10.4 eV.", "Spin–orbit coupling, which is left out, narrows the least direct gap by 0.25 eV, and may move the onsets by as much."]}, "run_times": {"this_property": ["HSE06 single point with band energies (12 atoms, 30 k-points, bands at 7 k-points): 46 s on 16 vCPUs (Intel Xeon).", "r²SCAN single point with independent-particle optics (12 atoms, 96 k-points, 24-point k-mesh for the optics, 109 bands, k·p interpolation between the k-points): 1.9 min on 4 vCPUs (Intel Xeon).", "r²SCAN single point with independent-particle optics (12 atoms, 96 k-points, 1 k-point for the optics, 45 empty bands): 25 s on 4 vCPUs (Intel Xeon).", "Together these used 22 vCPU-minutes."]}}